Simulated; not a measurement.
{"formula": "Y2Pt3AgGe4", "space_group": "P-4m2", "property": "orbital make-up of the electronic states", "method": {"name": "r²SCAN, with Löwdin's projections of the states", "program": "our DFT code", "known_error": "In our tests on 61 crystals, our DFT code and VASP agreed within 0.05 eV on a centre and 1 point on a share nine times in ten, but another choice of orbitals often changes a share by 10 to 60% of itself, and typically moves a centre by 0.1 eV, or by 0.3 for an early metal's d and 0.7 for a metal's p."}, "notes": ["Our DFT code projects the states on free atoms' orbitals, made orthogonal by Löwdin's method, and our own script averages over energy, so counts and shares are approximate.", "A shell's centre is the mean energy of the middle 80% of its filled states, over all its element's atoms, and its marks are the means around their 10% and 90% points. Its count includes its share of the bonds, so a formally empty shell has one too.", "Energies are from the Fermi level, and states are counted down to −12 eV, or −17 for Y 4d, Ge 4s and Ge 4p. A shell may have gaps between its marks, so its centre is a mean and needn't be a level. Weight in a distant band can pull a mark far out, and the centre too.", "Densities of states are of both spins, and are converged to about 5%, except beside narrow peaks and in dips. Those at the Fermi level are averaged over about 0.1 eV, so beside a steep edge they take in its tail.", "The rest of the states lies in shells that aren't named, such as most elements' outer s, or in no orbital, as between the atoms. Most metals' empty p shells aren't projected on, so their neighbours' counts and shares take in part of that weight.", "The d shell of Y is wide enough to take in part of the neighbours' states, so its weight in the filled states and at the Fermi level can be too high.", "These states are calculated without spin–orbit coupling, which would split Pt 5d."], "values": {"filled_shells": {"Y 4d": {"electrons_per_atom": 2.1, "centre_eV": -2.61, "lower_mark_eV": -8.0, "upper_mark_eV": -0.3}, "Pt 5d": {"electrons_per_atom": 9.0, "centre_eV": -4.12, "lower_mark_eV": -6.2, "upper_mark_eV": -2.0}, "Ag 4d": {"electrons_per_atom": 9.7, "centre_eV": -5.55, "lower_mark_eV": -6.4, "upper_mark_eV": -3.8}, "Ge 4s": {"electrons_per_atom": 1.4, "centre_eV": -9.4, "lower_mark_eV": -11.5, "upper_mark_eV": -3.0}, "Ge 4p": {"electrons_per_atom": 3.0, "centre_eV": -3.92, "lower_mark_eV": -7.0, "upper_mark_eV": -0.8}}, "states_at_the_fermi_level_per_eV_per_atom": 0.43, "mean_states_per_eV_per_atom_in_ranges_from_the_fermi_level": {"−1.5 to 0 eV": 0.49, "−0.3 to 0 eV": 0.44, "0 to 0.3 eV": 0.35, "0 to 1.5 eV": 0.31}, "shares_at_the_fermi_level_percent": {"Ge 4p": 31, "Y 4d": 29, "Pt 5d": 21, "Ge 4s": 9, "Ag 4d": 2, "the rest": 8}, "states_at_the_fermi_level_per_eV_per_atom_of_its_element": {"Y 4d": 0.61, "Pt 5d": 0.3, "Ag 4d": 0.093, "Ge 4s": 0.097, "Ge 4p": 0.33}}, "structure": {"cell": {"a": 4.274, "c": 10.251}, "sites": [["Y", "2g", 0, 0.5, 0.2512], ["Pt", "1a", 0, 0, 0], ["Pt", "2g", 0, 0.5, 0.6244], ["Ag", "1b", 0.5, 0.5, 0], ["Ge", "1c", 0.5, 0.5, 0.5], ["Ge", "1d", 0, 0, 0.5], ["Ge", "2g", 0, 0.5, 0.8605]], "relaxed_in": "r²SCAN", "starting_structure": "a calculated one from the Alexandria database"}, "ground_state": {"method": "r²SCAN", "program": "our DFT code", "energy_above_hull_meV_per_atom": 44, "magnetic_order": "none"}, "notes_on_the_results": {"notes": ["Within 1.5 eV of the Fermi level the density of states, per eV and atom and averaged over about 0.1 eV, is highest (0.63) at −1.25 eV. Within 1.5 eV of the Fermi level it is lowest (0.26) at +0.85 eV."]}, "run_times": {"this_property": ["Our DFT code, r²SCAN single point with density of states (10 atoms, 256 k-points, 1,575-point k-mesh for the density of states): 27 s on 16 vCPUs (AMD EPYC)."]}}